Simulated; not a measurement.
{"series": "Loss of NMe2 from MCl(NMe2)3 as a radical, in the gas", "what_changes": "the central atom, M", "about": "These values are gathered from the members' own records, and the series may have further members that aren't given here. A pair of members is compared in the methods that have both. The methods disagree on it if two put it in opposite orders, each by more than any stated margin, and it's otherwise too close to tell if one is within that margin. Signs are counted likewise. A percentage is null where the mean size is within the margin. Agreement between methods doesn't show that they're right.", "quantities": [{"quantity": "the reaction's enthalpy at 298 K, in kJ/mol", "methods_and_checks": [{"for": ["TiCl(NMe2)3", "ZrCl(NMe2)3", "HfCl(NMe2)3"], "about": "Single points, in Gaussian bases, on PBE0-D3(BJ) structures, with shared vibrational and spin–orbit terms. CCSD(T) is in a triple-zeta basis, with MP2's correction to quadruple zeta. A member may never have been made. The check that follows covers only the members that are marked as within it. On 30 measured transition metals' bond enthalpies (nearly all to F, Cl or methyl, and none of them to Zr or Hf), ωB97M-V is off by a mean of 18 kJ/mol (4.8%), and passes the marks that were set beforehand."}, {"for": ["SiCl(NMe2)3", "GeCl(NMe2)3", "SnCl(NMe2)3"], "about": "Single points, in Gaussian bases, on PBE0-D3(BJ) structures, with shared vibrational and spin–orbit terms. CCSD(T) is in a triple-zeta basis, with MP2's correction to quadruple zeta. A member may never have been made. The check that follows covers only the members that are marked as within it. On 36 measured main-group bond enthalpies (nearly all to H, halogens or alkyls, and none of them to Ga or In), ωB97M-V is off by a mean of 10 kJ/mol (3.1%), and passes the marks that were set beforehand."}], "members": [{"member": "TiCl(NMe2)3", "note": "ωB97M-V's reaction energy is 39 kJ/mol below CCSD(T)'s 364 (both electronic), so the main value is unsure.", "ωB97M-V": 313.9, "PBE0-D3(BJ)": 315.6, "r²SCAN-D4": 329.0, "ωB97M(2)": 345.9, "CCSD(T)": 352.8}, {"member": "ZrCl(NMe2)3", "ωB97M-V": 376.1, "PBE0-D3(BJ)": 361.1, "r²SCAN-D4": 352.9, "ωB97M(2)": 382.1, "CCSD(T)": 382.1}, {"member": "HfCl(NMe2)3", "ωB97M-V": 402.8, "PBE0-D3(BJ)": 384.7, "r²SCAN-D4": 376.0, "ωB97M(2)": 409.8, "CCSD(T)": 408.5}, {"member": "SiCl(NMe2)3", "ωB97M-V": 418.4, "PBE0-D3(BJ)": 387.7, "r²SCAN-D4": 370.6, "ωB97M(2)": 417.9, "CCSD(T)": 414.1}, {"member": "GeCl(NMe2)3", "ωB97M-V": 299.3, "PBE0-D3(BJ)": 280.3, "r²SCAN-D4": 257.2, "ωB97M(2)": 310.3, "CCSD(T)": 312.3}, {"member": "SnCl(NMe2)3", "note": "The DFT code warned of SnCl(NMe2)2 in CCSD(T) (reference not lowest), so that method's value is less sure.", "ωB97M-V": 236.3, "PBE0-D3(BJ)": 208.2, "r²SCAN-D4": 179.4, "ωB97M(2)": 243.9, "CCSD(T)": 240.3}], "agreement": {"margin": 4.0, "all methods": {"on_each_member's_sign": {"agree": 6, "disagree": 0}, "on_each_pair's_order": {"agree": 14, "disagree": 1}}, "PBE0-D3(BJ) against ωB97M-V": {"on_each_member's_sign": {"agree": 6, "disagree": 0}, "on_each_pair's_order": {"agree": 14, "disagree": 0, "too_close_to_tell": 1}, "mean_difference": -18.2, "mean_absolute_difference_as_percent_of_the_mean_size": 5.5, "mean_absolute_difference_in_changes_between_members_as_percent_of_their_mean_size": 15.8}, "r²SCAN-D4 against ωB97M-V": {"on_each_member's_sign": {"agree": 6, "disagree": 0}, "on_each_pair's_order": {"agree": 14, "disagree": 1}, "mean_difference": -30.3, "mean_absolute_difference_as_percent_of_the_mean_size": 10.4, "mean_absolute_difference_in_changes_between_members_as_percent_of_their_mean_size": 35.0}, "ωB97M(2) against ωB97M-V": {"on_each_member's_sign": {"agree": 6, "disagree": 0}, "on_each_pair's_order": {"agree": 15, "disagree": 0}, "mean_difference": 10.5, "mean_absolute_difference_as_percent_of_the_mean_size": 3.1, "mean_absolute_difference_in_changes_between_members_as_percent_of_their_mean_size": 13.9}, "CCSD(T) against ωB97M-V": {"on_each_member's_sign": {"agree": 6, "disagree": 0}, "on_each_pair's_order": {"agree": 15, "disagree": 0}, "mean_difference": 10.6, "mean_absolute_difference_as_percent_of_the_mean_size": 3.5, "mean_absolute_difference_in_changes_between_members_as_percent_of_their_mean_size": 19.0}}}, {"quantity": "the length of the bond that breaks, in Å", "methods_and_checks": ["Relaxed in PBE0-D3(BJ), in the DFT code. On 33 measured gas-phase bond lengths, PBE0-D3(BJ) is off by a mean of 0.009 Å (0.5%), and passes the marks that were set beforehand."], "members": [{"member": "TiCl(NMe2)3", "PBE0-D3(BJ)": 1.872}, {"member": "ZrCl(NMe2)3", "PBE0-D3(BJ)": 2.021}, {"member": "HfCl(NMe2)3", "PBE0-D3(BJ)": 2.01}, {"member": "SiCl(NMe2)3", "PBE0-D3(BJ)": 1.703}, {"member": "GeCl(NMe2)3", "PBE0-D3(BJ)": 1.818}, {"member": "SnCl(NMe2)3", "PBE0-D3(BJ)": 2.006}]}]}